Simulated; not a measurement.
{"formula": "TaFeCoPt", "space_group": "Pmmm", "property": "plasma frequency and Fermi velocity", "method": {"name": "r²SCAN", "program": "The DFT code and BoltzTraP2 26.3.1", "known_error": "In our tests on 28 metals, its plasma frequencies missed the measured ones by 13% in the median and were mostly too high, most of all in the magnets Fe and FeSn, at 1.7 and 2.6 times the measured."}, "notes": ["BoltzTraP2 interpolated the bands from 595 irreducible k-points. The sums over the Fermi surface are at 300 K, without spin–orbit coupling. The plasma frequency is Drude's, unscreened. All electrons are taken to have one mean free path λ, which isn't calculated. Correlations that make electrons heavier are left out.", "These are the figures of the magnetic order that is given, and can change much with that order.", "The remaining notes are on the crystal's structure and ground state.", "r²SCAN puts the magnetic metals Cr, Fe and Co too low in energy beside many of their compounds, so one that has been made can seem unstable, most of all where that element is among its competing phases.", "r²SCAN can give a metal moments that are too large, or that the real one lacks, and can choose the wrong order."], "structure": {"cell": {"a": 3.671, "b": 3.793, "c": 3.862}, "sites": [["Ta", "1a", 0, 0, 0], ["Fe", "1d", 0.5, 0, 0.5], ["Co", "1f", 0.5, 0.5, 0], ["Pt", "1g", 0, 0.5, 0.5]], "relaxed_in": "r²SCAN", "starting_structure": "a calculated one from the Alexandria database"}, "values": {"plasma_frequency_eV": 4.01, "rms_fermi_velocity_1e5_m_per_s": 5.4, "resistivity_times_mean_free_path_1e-16_ohm_m2": 17.8, "lowest_plasma_frequency_eV": 3.96, "highest_plasma_frequency_eV": 4.05, "resistivity_times_mean_free_path_along_best_axis_1e-16_ohm_m2": 16.8, "resistivity_times_mean_free_path_along_worst_axis_1e-16_ohm_m2": 19.1, "spin_polarisation_of_current_percent": -58}, "ground_state": {"method": "r²SCAN", "program": "dft", "energy_above_hull_meV_per_atom": 150, "magnetic_order": "ferromagnetic"}, "notes_on_the_results": {"notes": ["The plasma frequency is 4.05 eV along a, 4.04 along b and 3.96 along c, with a root mean square of 4.01.", "The resistivity times λ is 16.8 × 10⁻¹⁶ Ω m² along a, 17.6 along c and 19.1 along b, with a harmonic mean of 17.8.", "The mean plasma frequency is 1.83 eV for the majority spin and 3.57 eV for the minority spin, which add in squares. In these sums the two spins have 0.03 and 0.26 states per eV and atom, with root-mean-square velocities of 7.69 and 5.07 × 10⁵ m/s. With one relaxation time, the current's spin polarisation is 58%, in favour of the minority spin."]}, "run_times": {"this_property": ["r²SCAN single point with band energies, 3 runs (4 atoms, 3,744 k-points, spin-polarised): from 17 s (bands at 225 k-points) to 18 s (bands at 320 k-points) on 16 vCPUs (AMD EPYC), summing to 52 s.", "BoltzTraP2, band interpolation and Boltzmann transport, 2 runs (4 atoms): 18 s (10 bands, 225 irreducible k-points) and 25 s (11 bands, 595 irreducible k-points) on 4 vCPUs (Intel Xeon).", "Together these used 17 vCPU-minutes."]}}